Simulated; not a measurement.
{"fragment": "CoCl", "formula": "CoCl", "covered_by": "CH3*, 6 in the cell, or 6.6 a nm²", "face": "CoAl(110)", "about": "Part of a network of reactions for the thermal atomic layer deposition of CoAl on itself. The slab was cut from the crystal at rev-vdW-DF2's lattice (a = 2.839 Å), and is 6.2 Å thick, with its lowest 50% of atoms held and Al and Co outermost. It's the face that NiAl and RhAl have lowest in rev-vdW-DF2, and its surface energy is 5% above that of CoAl's own lowest, (210), at the middle of the film's range of chemical potentials. In rev-vdW-DF2's tests of this slab with Cl, CO and an adatom, a finer k-mesh than the energies' moved an energy of adsorption by up to 0.02 eV (0.8%), a wider cell (where the site was the same) by 0.006 eV (0.3%), and more held layers by 0.04 eV (1.9%), where the percentages are of those energies' mean size. The clean slab has no moment in rev-vdW-DF2, but r²SCAN+rVV10 has a magnetic state that is 41 meV an atom lower, which isn't used.", "method": "Plane-wave PAW DFT in our DFT code. rev-vdW-DF2 made the structures and vibrations, from starts that learned potentials proposed, and r²SCAN+rVV10, optB88-vdW and RPBE are single points on those structures. optB88-vdW is close kin to rev-vdW-DF2, so their agreement shows little. RPBE has no dispersion, so it binds large fragments too weakly, to the slab and to each other. A star marks what is adsorbed. Energies are electronic, with no zero-point energy unless they say so. PET-MAD ran with D3 dispersion. The slab is Al32Co32, with its lowest 32 atoms held, in a cell of 0.91 nm² by 22.5 Å, with a dipole correction. Its k-mesh is 2×2 shifted for structures and 3×3 shifted for energies, which are extrapolated from a Gaussian smearing of 0.2 eV. Each energy had a search for lower electronic states. rev-vdW-DF2's also tested for a magnet, and the other methods have spin only where it found one. In a bond or a structure the slab's atoms are marked (s) and the layer's (l), and z is from the slab's highest atom under the layer alone. Atoms count as bonded within 1.22 times the sum of their covalent radii plus 0.1 Å, and hollows of different stacking aren't told apart. Wavenumbers are with the slab held still, so by the reduced mass the stretch of a bond to one of its atoms is too low, by up to about half where that atom is much the lighter. The layer is held still too, so the stretch of a heavy atom's bond to one of its light atoms can be several times too low. The layer's copies are spectators, and whatever the equation names is added to them. Every structure has that same count, which stay whole on the slab but are arranged anew, and its energy is taken against the layer alone, as its own search arranged it, which needn't be the lowest way. What is added can squeeze the spectators into the rest of a small cell, which can cost more than on a wide face at this coverage. Only a metal atom that is added, bare or in a complex, may bond to spectators, and not if one of its ligands is their like. Any other bond to one counts as another species, and so as another step. Whether such a layer would form, or last at a process's temperature, isn't tested here.", "the_layer_alone_in_rev-vdW-DF2": {"copies_by_their_bonds": {"C to 1 Al and 1 Co": 2, "C to 1 Co": 2, "C to 1 Al and 2 Co": 2}}, "known_errors": ["Against 9 binding energies of H, O and small molecules on Ru, Rh and Ir, derived from measurements, the mean absolute error was 0.33 eV (29% of the mean size) in rev-vdW-DF2, 0.49 (43%) in r²SCAN+rVV10, 0.33 (29%) in optB88-vdW and 0.29 (25%) in RPBE. In rev-vdW-DF2, all of them were too strong. RPBE's error is mostly that of NH₃ and two alkanes, which it binds too weakly or not at all. In rev-vdW-DF2, 7 differences between them of over 0.2 eV (0.61 on average) were 25% off, and 100% had the right sign. So rev-vdW-DF2 missed our pass mark (0.2 eV and 25%, with differences under 50% off and 85% right in sign). Trends between faces are barely tested. No measured case had a halogen, a precursor or a large ligand, or was on Mo or a compound.", "In all 26 whole reactions that were checked against tabulated enthalpies (of metal halides, carbonyls and RuO₄), all four methods put the way from the gaseous precursor to the film too far uphill, by a mean 1.6 to 1.9 eV a molecule (47% to 57% of the mean size). Their spread doesn't show this error, and how it's shared among the steps is unknown.", "That check is of clean faces. Among spectators only two values were checked, water's binding among O on Ru and CO's barrier to burning among O on Rh (with 0.44 of a layer, against the measured 0.5), and the mean absolute error was 0.18 eV (20% of the mean size) in rev-vdW-DF2, 0.33 (37%) in r²SCAN+rVV10, 0.18 (21%) in optB88-vdW and 0.27 (30%) in RPBE. These are too few for a pass.", "A lower arrangement may exist. A fragment that is no step's reactant has seldom had such a start.", "Of 161 random states and tops on covered faces, a search twice as long from another seed found one lower by over 0.1 eV for 29 (18%), by 1.12 eV at most, and only a higher one for 25. It found one for 1 of the 2 that had none.", "In 14 random cases with no spin in the narrower cells, VASP's r²SCAN+rVV10 gave the saddles' heights over their two ends within 0.008 eV of this program's on average (1.0% of their mean size), and 0.04 eV at worst."], "search": "The learned potential PET-MAD relaxed 72 starts, and then 32 changes to the lowest. Some were set aside, as a spectator rose out of contact with the slab (3 starts); a spectator broke up (3 starts). Another learned potential relaxed the lowest again. DFT relaxed 5 of the proposed structures.", "reaction": "Co(solid) + HCl(g) → CoCl* + 0.5 H2(g)", "its_energy_eV": {"covered": {"rev-vdW-DF2": 0.03, "r²SCAN+rVV10": 0.17, "optB88-vdW": -0.04, "RPBE": 0.8, "range": "0.84 eV, 323% of their mean size (0.21 eV without RPBE)", "signs": "differ"}, "clean": {"rev-vdW-DF2": -0.55, "optB88-vdW": -0.66, "RPBE": -0.61}}, "rise_from_the_clean_face_eV": {"rev-vdW-DF2": 0.58, "optB88-vdW": 0.62, "RPBE": 1.4, "range": "0.82 eV, 95% of their mean size (0.04 eV without RPBE)", "signs": "agree"}, "in_rev-vdW-DF2": {"bonded": "Co to 2 Al and 2 Co; Cl to 1 Co; Co to a spectator's C; Co to a spectator's H", "bonded_on_the_clean_face": "Co to 2 Al and 2 Co", "bonds_to_the_slab_Å": {"Co1–Al(s)": [2.27, 2.28], "Co1–Co(s)": [2.5, 2.58], "Cl2–Co(s)": [2.3]}, "own_bonds_Å": {"Co1–Cl2": 2.15}, "bader_charge_e": -0.93, "bader_charges_e": {"Co1": -0.41, "Cl2": -0.52}, "work_function_eV": {"the_layer_alone": 4.19, "with_it": 4.29}, "wavenumbers_cm-1": "149 160 195 202 269 352", "to_the_nearest_spectators_Å": ["Co1–C(l) 2.00", "Co1–H(l) 1.65", "Cl2–H(l) 2.54", "Cl2–H(l) 2.65"], "structure_Å": "Co1 0.00 0.00 1.61; Cl2 1.69 -1.12 2.31; Al(s) 0.92 1.24 -0.07; Al(s) -0.84 -1.26 -0.08; Co(s) -1.62 1.12 0.08; Co(s) 1.67 -1.14 0.01; C(l) -1.67 0.97 2.13; H(l) -0.83 0.60 2.90; H(l) 3.91 0.13 2.29; H(l) 1.71 -3.76 2.17"}, "notes": ["The solid metal has r²SCAN+rVV10's own change with spin, which is larger than rev-vdW-DF2's. So no energy against it is given in that method where the surface takes rev-vdW-DF2's."], "doubts": ["Some of these results are doubtful; see the notes after them."], "notes_on_the_results": {"doubts": ["CoCl* on the clean face has a moment, but r²SCAN+rVV10 would make the whole slab a magnet. So that method ran without spin, and its energy includes rev-vdW-DF2's change with spin, of -0.49 eV.", "CoCl* on the clean face had the program's warning on its electronic state: lower energy magnetic state."]}, "run_times": ["a search for a fragment's layers with the learned potential PET-MAD (116 atoms): 4,839 s on 16 vCPUs (AMD EPYC).", "anneals by molecular dynamics, and relaxations with a learned potential, and not DFT (88 atoms): 26 s on one shared H100.", "relaxations with a learned potential, and not DFT, 2 runs (88 to 90 atoms): 2 s each on one shared H100.", "rev-vdW-DF2 relaxation of a slab in our DFT code, 9 runs (88 to 90 atoms): 83 to 788 s each on 16 vCPUs (AMD EPYC, Intel Xeon).", "rev-vdW-DF2 single point on a slab in our DFT code, with a search for lower electronic states, 3 runs (88 to 90 atoms): 22 to 2,115 s each on 16 vCPUs (AMD EPYC).", "a search for a fragment's poses with the learned potential PET-MAD (66 atoms): 96 s on 16 vCPUs (AMD EPYC).", "a search for a fragment's poses among spectators with the learned potential PET-MAD (90 atoms): 396 s on 16 vCPUs (AMD EPYC).", "r²SCAN+rVV10 single point on a slab in our DFT code, with a search for lower electronic states, 2 runs (88 to 90 atoms): 77 to 98 s each on 16 vCPUs (AMD EPYC).", "optB88-vdW single point on a slab in our DFT code, with a search for lower electronic states, 2 runs (88 to 90 atoms): 39 to 70 s each on 16 vCPUs (AMD EPYC, Intel Xeon).", "RPBE single point on a slab in our DFT code, with a search for lower electronic states, 2 runs (88 to 90 atoms): 31 to 56 s each on 16 vCPUs (AMD EPYC, Intel Xeon).", "rev-vdW-DF2 force constants of an adsorbate by finite differences in our DFT code (90 atoms): 298 s on 16 vCPUs (Intel Xeon)."]}